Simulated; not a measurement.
{"formula": "Li2CrVO4", "space_group": "P2/m", "property": "magnetic ground state among collinear orders", "method": {"name": "r²SCAN+U (U = 1 eV on Cr and 1 eV on V)", "program": "dft", "known_error": "On oxides and halides with a U in our tests, it told rightly whether a magnet has a net moment or is an antiferromagnet in 158 of 184, missed measured ordered moments by 0.3 μB on average, and gave an order to 10 of 11 that really have none. Its competing phases and elements may have used any of our builds. Put on one zero, their energies agreed within 0.13 meV per atom in nine of ten, but about one magnetic run in fifty ended in another state."}, "notes": ["The moments are spins alone, and a site's is that within a sphere whose radius is about 0.4 of its atom's shortest bond.", "In our tests on oxides, the gap in r²SCAN with a U missed measured ones by 0.5 eV on average, and was about as often too wide as too narrow."], "caution": "Some of these results are doubtful; see the notes after them.", "values": {"magnetic_order": "ferrimagnetic", "kind_of_order_is_decided_in_this_method": false, "net_moment_μB_per_formula_unit": 1.0, "magnetisation_T": 0.16, "site_moments_μB": {"Cr": 2.41, "V": -1.49}, "list_of_orders": [{"order": "spins opposed in none of the Cr–Cr pairs at 2.92 Å, all of the Cr–V pairs at 2.95 Å and half at 5.07 Å", "energy_meV_per_magnetic_atom": -41}, {"order": "spins opposed in none of the Cr–Cr pairs at 2.92 Å, all of the Cr–V pairs at 2.95 Å and 3/4 at 5.07 Å", "energy_meV_per_magnetic_atom": -40}, {"order": "the ground state's order (spins opposed in none of the Cr–Cr pairs at 2.92 Å, all of the Cr–V pairs at 2.95 Å and all at 5.07 Å)", "energy_meV_per_magnetic_atom": -40}, {"order": "spins opposed in all of the Cr–Cr pairs at 2.92 Å, half of the Cr–V pairs at 2.95 Å and half at 5.07 Å", "energy_meV_per_magnetic_atom": -20}, {"order": "parallel spins", "energy_meV_per_magnetic_atom": 0}]}, "structure": {"cell": {"a": 5.038, "b": 2.915, "c": 5.11, "beta": 109.55}, "sites": [["Li", "1a", 0, 0, 0], ["Li", "1e", 0.5, 0.5, 0], ["Cr", "1f", 0, 0.5, 0.5], ["V", "1g", 0.5, 0, 0.5], ["O", "2m", 0.2369, 0, 0.73], ["O", "2n", 0.2569, 0.5, 0.2717]], "relaxed_in": "r²SCAN+U (U = 1 eV on Cr and 1 eV on V)", "starting_structure": "a calculated one from the Materials Project"}, "ground_state": {"method": "r²SCAN+U", "program": "dft", "energy_above_hull_meV_per_atom": 3}, "notes_on_the_results": {"notes": ["By their coarse meshes of k-points, the list's energies can be several meV off.", "The magnetic order is undecided, since the lowest states are too close to rank with confidence. One of them has opposed spins and no net moment, and the values are for another. Spins are opposed in all of the Cr–V pairs at 2.91 Å and in none of the Cr–Cr pairs at 2.91 Å.", "No state is clearly lower than this one, of those found from 15 collinear starts. The list's distances and energies, per Cr or V atom, are from rougher runs with fewer k-points, on the structure relaxed from parallel spins. With the two compared states relaxed and with the full k-points, this state lies 53 meV per Cr or V atom below parallel spins. The gap depends on the order: in r²SCAN+U and on the same k-points, another state, with opposed spins and no net moment, has a gap that is 0.12 eV wider. The list leaves out further states, from −31 up.", "The electrons with a U may settle in several states, and this is the lowest that a search found in this cell."]}}